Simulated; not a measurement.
{"formula": "Ti2Ni3CuAl2", "space_group": "P3m1", "property": "Bader charges", "method": {"name": "r²SCAN, with Bader's analysis of the density", "program": "our DFT code", "known_error": "In our tests on over 100 crystals, our DFT code's and VASP's mean charges of an element differed by 0.01 e in the median, and by about 0.3 e at most, in perchlorates, where our DFT code's match a calculation with all the electrons."}, "notes": ["Sites are numbered by element in the order of the structure's list, and are given only where an element's atoms differ by 0.05 e or more.", "A Bader charge is not an oxidation state: in a salt it's usually smaller, and in an alloy it also counts how the atoms share the space.", "Our own script averages the atoms' charges, and gives any maximum of the density on a bond between two like atoms of a non-metal or metalloid to those atoms.", "Electrons between the atoms, as in an electride, count as an atom's unless the density has a maximum there."], "values": {"mean_charges_e": {"Ti": 1.46, "Ni": -1.73, "Cu": -1.22, "Al": 1.74}, "charges_of_unlike_sites_e": {"Ni1": -1.67, "Ni2": -1.85, "Ni3": -1.67}, "mean_basin_volumes_Å3": {"Ti": 10.2, "Ni": 18.1, "Cu": 16.9, "Al": 7.2}}, "structure": {"cell": {"a": 4.02, "c": 7.579}, "sites": [["Ti", "1a", 0, 0, 0], ["Ti", "1b", "1/3", "2/3", 0.4851], ["Ni", "1a", 0, 0, 0.3282], ["Ni", "1a", 0, 0, 0.661], ["Ni", "1b", "1/3", "2/3", 0.153], ["Cu", "1b", "1/3", "2/3", 0.8272], ["Al", "1c", "2/3", "1/3", 0.2441], ["Al", "1c", "2/3", "1/3", 0.7225]], "relaxed_in": "r²SCAN", "starting_structure": "a calculated one from the Open Quantum Materials Database"}, "ground_state": {"method": "r²SCAN", "program": "our DFT code", "energy_above_hull_meV_per_atom": 61, "magnetic_order": "none"}, "run_times": {"this_property": ["Our DFT code, r²SCAN single point with Bader charges (8 atoms, 1,029 k-points): 55 s on 4 vCPUs (AMD EPYC)."]}}